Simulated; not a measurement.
{"subject": "Diffusion of one Cl adatom on Au(100)", "series": ["Adatoms on Au(100), in which the adatom changes", "Cl adatoms on metals' fcc (100) faces, in which the substrate's metal changes"], "substrate": "The cell has Au₈₀ and one adatom, in 11.60 × 11.60 Å at 90°, and is 23.7 Å high. It was cut from the fcc crystal (a = 4.101 Å in r²SCAN+rVV10), with close-packed rows along x, and its lowest 32 atoms are held. The clean slab was relaxed in each semilocal method, also from one random shake, which found nothing lower by over 0.02 eV. No other reconstruction was tried, whatever the real face does.", "method": {"r²SCAN+rVV10": "Plane-wave PAW in the DFT code, with a cutoff of 450 eV (the middle of a smooth one), 3 × 3 k-points centred on Γ, Gaussian smearing of 0.15 eV extrapolated to zero, and a dipole correction. Sites and saddles were run without spin, unless a test of each found a lower magnetic state. Each site and saddle is converged to 0.03 eV/Å on DFT's own forces, and each saddle's DFT curvature along its path is negative or nearly zero, unless a doubt says otherwise. Forces had an SCF tolerance of 1e-6 eV an atom, which is looser than the default. Each energy had the default, and the program's search for lower electronic states.", "PBEsol": "Converged in the same way at its own lattice constant (-0.4%), with a cutoff of 420 eV. Its points began at r²SCAN+rVV10's, and it had no search of its own for other sites or paths.", "RPBE": "Converged in the same way at its own lattice constant (+2.4%), with a cutoff of 420 eV. Its points began at r²SCAN+rVV10's, and it had no search of its own for other sites or paths.", "search": "The learned potential PET-MAD-S v1.6.0, corrected to this case's 8 r²SCAN+rVV10 points, proposed the structures. From 5 unlike places it found 1 site and traced 1 path between sites. Exchange with the surface's atoms isn't covered. Every energy here is DFT's, but which sites a saddle joins, and the stability of each point in other directions, rest on that corrected potential.", "left_out": "The energies have no zero-point or thermal part, and no spin–orbit coupling. The cell is neutral, and the surface has no defects but those named."}, "known_errors": ["Against 87 measured barriers on flat faces, mostly of metals, r²SCAN+rVV10's median error is 26% (0.08 eV), more often too high than too low, which misses our mark of 20%. Between cases that share an adatom or a substrate and differ by over 0.1 eV, it has the right order in 169 of 186 pairs, with a mean error of 47% of the mean difference. The measurements have errors too, and those of different laboratories sometimes differ severalfold. On the 67 that all three have, the median errors are 25% in r²SCAN+rVV10, 26% in PBEsol and 19% in RPBE.", "Against 26 measured adsorption energies of metal atoms, nearly all on metals, r²SCAN+rVV10's median error is 26% (0.53 eV; always guessing the measured median gives 15%), and it binds too strongly in 21. That misses our mark of 10%.", "A harder search from other starts, begun on another potential, was made for 24 random cases of this sort. It changed none of 31 barriers by over 0.03 eV, and 2 more had a value in only one of the searches. Rearranged structures are only met by chance, and it met one over 0.1 eV below the usual search's lowest in 1 of those cases. In one its lowest site was 1.6 eV (20%) higher.", "In 15 random cases on flat metals, two more layers with a finer k-mesh and more vacuum changed barriers by a mean of 0.01 eV (2% of their mean size) and at most 0.03 eV, and adsorption energies by a mean of 0.04 eV (1% or less of their mean size) and at most 0.14 eV. In 1 case the larger cell gave no barrier. In one more the two cells' lowest sites were unlike structures, 2.8 eV apart.", "In 11 random cases on flat metals, a wider cell changed barriers by a mean of 0.01 eV (3% of their mean size) and at most 0.07 eV, and adsorption energies by a mean of 0.04 eV (1% of their mean size) and at most 0.11 eV. In one more the two cells' lowest sites were unlike structures, 1.1 eV apart."], "meanings": "An adsorption energy is from the clean slab and the free atom, and is negative where the atom binds. A barrier for hopping is the highest saddle on the lowest route that was found from the adatom's lowest site to a copy of it, less that site's energy. A structure counts as rearranged, and not as a site, if an atom of the slab has left its place, or if the adatom lies over 2 Å below where it would touch the slab from above (by covalent radii).", "energies_eV": {"barrier for hopping, in the easiest direction": {"r²SCAN+rVV10": 0.133, "PBEsol": 0.147, "RPBE": 0.152}, "adsorption energy": {"r²SCAN+rVV10": -2.877, "PBEsol": -2.937, "RPBE": -2.292}}, "agreement_between_methods": ["The barrier for hopping spans 0.019 eV among these 3 methods, or 13% of their mean size.", "The adsorption energy spans 0.645 eV among these 3 methods, or 24% of their mean size.", "They agree on the sign of each energy that more than one of them gives."], "rates_per_second": {"about": "At 25, 100, 250 and 400 °C, for crossing one copy of that saddle from the site that its barrier counts from, by transition-state theory with no tunnelling or recrossing. Every method takes r²SCAN+rVV10's prefactors, which treat the adatom alone, on a held slab, as a quantum harmonic oscillator. The prefactors haven't been checked against measurements, and an error of 0.1 eV in a barrier changes a rate 49-fold at 25 °C and 5.6-fold at 400 °C.", "hopping, in the easiest direction": {"prefactor": "3.0e12, 3.0e12, 3.0e12, 2.9e12 (from vibrations of 1.5, 4.6 and 6.3 THz at the site, and 2.6 and 5.9 THz across the saddle)", "note": "The barrier is under 3 kT from 250 °C in r²SCAN+rVV10, and from 400 °C in PBEsol and RPBE. The motion is then no longer by separate hops, and the rate is only a scale.", "r²SCAN+rVV10": "1.7e10, 4.8e10, 1.5e11, 3.0e11", "PBEsol": "9.8e9, 3.1e10, 1.1e11, 2.3e11", "RPBE": "8.1e9, 2.6e10, 1.0e11, 2.1e11", "fastest_over_slowest": "2.1, 1.8, 1.5, 1.4"}}, "routes_in_r²SCAN+rVV10": {"barrier for hopping, in the easiest direction": "Routes of this height span the whole plane. On the corrected potential one of them has 2 moves, of 2.1 and 2.1 Å, and advances by (0.0, -2.9) Å."}, "sites_and_saddles_in_r²SCAN+rVV10": {"lowest site": {"place": "a bridge", "nearest_neighbours_A": "2 Au at 2.49", "height_over_the_clean_slab's_outermost_atom_A": 1.95, "most_displaced_atom_of_the_slab": "Au, by 0.23 Å", "adatom's_Bader_charge_e": -0.43, "adatom's_Hirshfeld_moment_muB": 0.0, "change_in_the_work_function_eV": 0.24, "atoms_around_the_adatom_A": "Cl 0.00 0.00 0.00; Au 0.00 -1.66 -1.85; Au 0.00 1.66 -1.85; Au -2.96 -1.46 -1.97; Au -2.96 1.46 -1.97; Au 2.97 -1.46 -1.97; Au 2.97 1.46 -1.97; Au -1.41 0.00 -3.90; Au 1.42 0.00 -3.90"}, "saddle of the hop": {"energy_over_the_lowest_site_eV": 0.133, "place": "0.6 Å from a fourfold hollow", "nearest_neighbours_A": "1 Au at 2.49, 2 Au at 2.85", "height_over_the_clean_slab's_outermost_atom_A": 1.84, "most_displaced_atom_of_the_slab": "Au, by 0.31 Å", "adatom's_Bader_charge_e": -0.46, "adatom's_Hirshfeld_moment_muB": 0.0, "change_in_the_work_function_eV": 0.22, "adatom's_rough_share_of_the_motion_along_the_path": 0.89, "atoms_around_the_adatom_A": "Cl 0.00 0.00 0.00; Au 1.25 -1.24 -1.76; Au -1.95 -1.03 -1.81; Au 1.03 1.95 -1.81; Au -1.94 1.93 -1.87; Au -0.40 0.40 -3.81"}}, "clean_surface": {"work_function_eV": {"r²SCAN+rVV10": 5.12, "PBEsol": 5.16, "RPBE": 4.89}, "top_layer's_d_band_centre_from_the_Fermi_level_eV": {"r²SCAN+rVV10": {"Au": -3.55}}}, "free_atom": {"moment_muB": {"r²SCAN+rVV10": 1.0, "PBEsol": 1.0, "RPBE": 1.0}}, "run_times": ["r²SCAN+rVV10 relaxation of a bulk metal in the DFT code (1 atoms): 8 s on 8 vCPUs (AMD EPYC).", "r²SCAN+rVV10 relaxation of a clean slab (80 atoms): 464 s on 16 vCPUs (AMD EPYC).", "search for sites and paths on the learned potential PET-MAD-S v1.6.0 (81 atoms): 69 s on 8 vCPUs (Intel Xeon).", "r²SCAN+rVV10 single points that steer the search in the DFT code, 2 runs (81 atoms): 10 to 19 s each on one H100.", "search for sites and paths on the learned potential PET-MAD-S v1.6.0, corrected to the DFT points so far, 2 runs (81 atoms): 203 to 234 s each on 8 vCPUs (AMD EPYC, Intel Xeon).", "r²SCAN+rVV10 points that settle a minimum, and its search for lower states, in the DFT code (81 atoms): 45 s on one H100.", "r²SCAN+rVV10 points that settle a saddle, and its search for lower states, in the DFT code (81 atoms): 56 s on one H100.", "r²SCAN+rVV10 single point of a clean slab, with the search for lower states, in the DFT code (80 atoms): 709 s on 16 vCPUs (Intel Xeon).", "r²SCAN+rVV10 states of a free atom in the DFT code (1 atoms): 175 s on 8 vCPUs (AMD EPYC).", "r²SCAN+rVV10 single points for the adatom's vibrations in the DFT code, 2 runs (81 atoms): 21 to 31 s each on one H100.", "PBEsol relaxation of a bulk metal in the DFT code (1 atoms): 7 s on 8 vCPUs (AMD EPYC).", "PBEsol relaxation of a clean slab, 2 runs (80 atoms): 29 to 380 s each on 16 vCPUs (AMD EPYC, Intel Xeon).", "PBEsol single point of a clean slab, with the search for lower states, in the DFT code (80 atoms): 315 s on 16 vCPUs (Intel Xeon).", "PBEsol states of a free atom in the DFT code (1 atoms): 29 s on 8 vCPUs (AMD EPYC).", "PBEsol points that settle a minimum, and its search for lower states, in the DFT code (81 atoms): 40 s on one H100.", "PBEsol points that settle a saddle, and its search for lower states, in the DFT code (81 atoms): 38 s on one H100.", "RPBE relaxation of a bulk metal in the DFT code (1 atoms): 7 s on 8 vCPUs (AMD EPYC).", "RPBE relaxation of a clean slab, 2 runs (80 atoms): 28 to 1,158 s each on 16 vCPUs (AMD EPYC, Intel Xeon).", "RPBE single point of a clean slab, with the search for lower states, in the DFT code (80 atoms): 595 s on 16 vCPUs (Intel Xeon).", "RPBE states of a free atom in the DFT code (1 atoms): 31 s on 8 vCPUs (AMD EPYC).", "RPBE points that settle a minimum, and its search for lower states, in the DFT code (81 atoms): 32 s on one H100.", "RPBE points that settle a saddle, and its search for lower states, in the DFT code (81 atoms): 40 s on one H100."]}